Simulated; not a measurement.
{"formula": "Li4RhIrO6", "space_group": "C2", "property": "magnetic ground state among collinear orders", "method": {"name": "r²SCAN", "program": "The DFT code, and the DFT code for spin–orbit coupling, in r²SCAN's locally collinear form", "known_error": "On insulators without a U in our tests, it told rightly whether a magnet has a net moment or is an antiferromagnet in 124 of 135, missed measured ordered moments by 0.4 μB on average, and gave an order to 9 of 22 that really have none. Its competing phases and elements may have used any of our builds. Put on one zero, their energies agreed within 0.13 meV per atom in nine of ten, but about one magnetic run in fifty ended in another state."}, "notes": ["The moments are spins alone, and a site's is that within a sphere whose radius is about 0.4 of its atom's shortest bond. That holds only a third to three quarters of a 4d or 5d ion's spin.", "A label such as O1 counts that element's sites, in the structure's order.", "The values with spin–orbit coupling rest on a further run, with no atom moved and the spins started along c. All the others leave it out.", "The ground state's two gaps alone don't show whether spin–orbit coupling has inverted the bands.", "The magnetic orders were compared without spin–orbit coupling, which is strong on Ir, and can change which is lowest."], "caution": "Some of these results are doubtful; see the notes after them.", "values": {"magnetic_order": "antiferromagnetic", "kind_of_order_is_decided_in_this_method": false, "net_moment_μB_per_formula_unit": 0.0, "site_moments_μB": {"Rh": [0.28, -0.28], "Ir": [0.73, -0.73], "O1": [0.11, -0.11], "O2": [0.08, -0.08], "O3": [0.1, -0.1]}, "with_spin_orbit": {"sizes_of_spin_moments_μB": {"Rh": 0.25, "Ir": 0.62}}, "without_it_on_the_same_k_points": {"sizes_of_spin_moments_μB": {"Rh": 0.28, "Ir": 0.74}}, "list_of_orders": [{"order": "the ground state's order (spins opposed in none of the Ir–Rh pairs at 2.98 Å, none of the Ir–Ir pairs at 5.05 Å, all of the Ir–Rh pairs at 5.11 Å, all of the Rh–Rh pairs at 5.12 Å and none at 5.14 Å)", "energy_meV_per_magnetic_atom": -3.2}, {"order": "parallel spins", "energy_meV_per_magnetic_atom": 0}, {"order": "spins opposed in half of the Ir–Rh pairs at 2.98 Å, half of the Ir–Ir pairs at 5.05 Å, half of the Ir–Rh pairs at 5.11 Å, none of the Rh–Rh pairs at 5.12 Å and all at 5.14 Å", "energy_meV_per_magnetic_atom": 9.0}]}, "structure": {"cell": {"a": 5.144, "b": 8.698, "c": 5.118, "beta": 110.02}, "sites": [["Li", "2a", 0, 0, 0], ["Li", "2a", 0, 0.3211, 0], ["Li", "2a", 0, 0.6632, 0], ["Li", "2b", 0, 0.1611, 0.5], ["Rh", "2b", 0, 0.8245, 0.5], ["Ir", "2b", 0, 0.4984, 0.5], ["O", "4c", 0.2406, 0.658, 0.7468], ["O", "4c", 0.2477, 0.4904, 0.27], ["O", "4c", 0.2462, 0.3373, 0.7308]], "relaxed_in": "r²SCAN", "starting_structure": "a calculated one from the Open Quantum Materials Database"}, "ground_state": {"method": "r²SCAN", "program": "The DFT code, and the DFT code for spin–orbit coupling, in r²SCAN's locally collinear form", "energy_above_hull_meV_per_atom": 1}, "notes_on_the_results": {"notes": ["By their coarse meshes of k-points, the list's energies can be several meV off.", "The magnetic order is undecided, since the lowest states are too close to rank with confidence. One of them has a net moment of 2.0 μB per formula unit, and the values are for another. Spins are parallel out to 5.05 Å, and opposed in all of the Ir–Ir pairs at 5.12 Å and in none at 5.14 Å. The spins form alternating (001) layers, 4.8 Å apart.", "This is the lowest state found from 13 collinear starts. The list's distances and energies, per Ir, are from rougher runs with fewer k-points, on the structure relaxed from parallel spins. With the full k-points, and relaxed only where that promised a gain, this state lies 3.4 meV per Ir below parallel spins. Relaxing this order promised next to no gain, so its structure is the one to which the parallel start relaxed. The list leaves out further states, from +9.2 up.", "Without a U, the gap in r²SCAN of a compound with moments on an open d shell can be several times too narrow.", "The two runs' gaps are 0.16 eV with the coupling and 0.07 eV without it. The gap with the coupling is given as it stands, so its difference from the ground state's own gap includes the change of PAW data. The spins' common axis was held where it started, and another may be lower in energy.", "With spin–orbit coupling, Ir's spin density can point many ways within each atom, and r²SCAN has no unique form for that. The run with it takes the locally collinear form, which follows the spin's direction at each point. The gap and Ir's spin can depend strongly on that choice, and on the code. The projected form, which is the DFT code's default and takes only the spin along one axis, tends to give narrower gaps, and the multicollinear form wider ones. None is known to be the most accurate.", "The integral of the spin density's size, whatever its direction, is 1.81 μB per formula unit with the coupling and 2.05 without it."]}}